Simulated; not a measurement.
{"formula": "NdOCl", "space_group": "P4/nmm", "property": "point defect", "of": {"defect": "N on O's site"}, "method": {"name": "r²SCAN supercell at one k-point, searched from several starting structures in PBEsol, relaxed in VASP, given its energies by single points in our DFT code, corrected for its size, and set against HSE06's band edges", "program": "VASP 6.6.1 for the supercells' structures, with our DFT code for their energies, our DFT code for the band edges and the permittivity, and pydefect 0.10.1 for the correction", "known_error": "Twenty-four acceptors' levels were 0.26 eV from measured ones on average, and mostly too deep; formation energies were 0.5 eV off for Schottky and Frenkel pairs, nearly all in halides, and a like calculation of neutral oxygen vacancies was 0.8 eV off. All those tests but the oxygen vacancies' had VASP's energies for the supercells, and not our DFT code's. The cells weren't relaxed again in our DFT code, which would usually change the energies only slightly. A capture's relaxation and emission peak are more sensitive to that."}, "notes": ["Charges from +3 to −1 were calculated, in a supercell of 48 atoms whose images lie 10.6 Å apart. There, at one mean-value k-point, away from Γ, VASP relaxed 21 defect structures with PBEsol, and then, with r²SCAN, the best at each charge that the defect held. A relaxation stops, often at its first step in the second functional, once it is predicted to gain under 4 meV more in the first or 8 meV in the second, and that gain is counted. One that runs out of steps may have up to 50 meV left. The size correction (after Kumagai and Oba) uses a static permittivity of 10.1 to 15.4 by axis.", "Aligned by the mean electrostatic potential, HSE06's valence-band top lies 0.67 eV below r²SCAN's, and its conduction-band bottom 0.21 eV above r²SCAN's, whose gap is 5.19 eV with the supercell's settings. The 4f electrons of Nd are held in the core, so any band edge, level or trapping that they would bring is left out. Unless it is said below, a deep level stays put while those edges move, so its depth changes by that edge's shift.", "The competing phases have Nd only as trivalent, so a real phase with another valence could raise the defect's least cost.", "The remaining notes are on the crystal's structure and ground state.", "Nd is calculated as trivalent, with its 4f electrons held in the core, so their moment and levels are left out. Its PAW file is pslibrary's, regenerated with an added f projector that was set by agreement with VASP.", "The gap in r²SCAN is usually too narrow, but the 4f levels that are left out, above all Pr's and Tb's, can really lie inside a wide gap, and make the real one narrower still."], "caution": "Some of these results are doubtful; see the notes after them.", "structure": {"origin_choice": 2, "cell": {"a": 4.051, "c": 6.805}, "sites": [["Nd", "2c", 0.25, 0.25, 0.1739], ["O", "2a", 0.75, 0.25, 0], ["Cl", "2c", 0.25, 0.25, 0.6284]], "relaxed_in": "r²SCAN", "starting_structure": "a measured one from the Crystallography Open Database"}, "values": {"host_band_gap_eV": 6.07, "stable_charges": [3, 2, 0, -1], "transition_levels": [{"charges": "+3/+2", "above_valence_band_eV": null, "below_conduction_band_eV": null}, {"charges": "+2/0", "above_valence_band_eV": 1.99, "below_conduction_band_eV": 4.08}, {"charges": "0/-1", "above_valence_band_eV": 2.33, "below_conduction_band_eV": 3.74}], "formation_energy_with_fermi_level_at_valence_band_top_eV": {"+3": null, "+2": null, "+1": null, "0": 1.93, "-1": 4.25}, "formation_energy_with_fermi_level_in_mid_gap_eV": 1.22, "growth_for_these_energies": {"favours_the_defect": "most", "chemical_potentials_from_elements_at_0_K_eV": {"N": -1.03, "O": -4.94}, "in_equilibrium_with": ["N₂ gas at 1000 K and 1 bar", "solid Nd₂NCl₃ from the Materials Project", "solid Nd₂ONCl from Alexandria"]}, "unpaired_electrons": {"+3": null, "+2": null, "0": 1, "-1": 0}, "capture_of_a_carrier": {"charge_before": 0, "captures": "electron", "zero_phonon_line_eV": 3.74, "relaxation_energy_eV": null, "mean_phonon_energy_meV": null, "huang_rhys_factor": null, "classical_barrier_to_nonradiative_capture_eV": null, "emission_peak_if_radiative_eV": null, "emission_width_at_300_K_eV": null}}, "ground_state": {"method": "r²SCAN", "program": "our DFT code", "energy_above_hull_meV_per_atom": 0, "magnetic_order_without_4f_moments": "none"}, "notes_on_the_results": {"notes": ["The formation energies and levels are from single points in our DFT code with r²SCAN, at the same k-point, on the structures that VASP relaxed: the perfect cell's and the defect's at charges of +3, +2, +1, 0 and −1. The elements' energies are our DFT code's too, as the chemical potentials are. The structures, the spins, the orbitals that decide which states count and the relaxation that follows a capture are VASP's. So are r²SCAN's own gap and band edges above. Our DFT code holds the 4f electrons of Nd in the core too, with an f projector that was set by agreement with VASP.", "The level (+2/0) takes more than one electron at once, but a charge between may be stable, so a negative U isn't shown.", "At a charge of −1, it has 4 Nd at 2.29 Å, where O had 4 Nd at 2.35 Å. At a charge of 0, with one unpaired electron and 72% of the atoms' spin on one N, it has 4 Nd at 2.38 Å and 4 O at 2.80 to 2.90 Å, where O had 4 Nd at 2.35 Å and 4 O at 2.86 Å. At a charge of +2, with one unpaired electron and 86% of the atoms' spin on one N and one O, it has 1 O at 1.37 Å and 2 Nd at 2.43 Å, where O had 4 Nd at 2.35 Å (of which 2 Nd are now 2.75 Å away), and lies 0.6 Å off the site, and one O atom has moved 0.9 Å towards the defect's site. At a charge of +3, it has 1 O at 1.39 Å, 1 Cl at 1.91 Å and 2 Nd at 2.40 to 2.47 Å, where O had 4 Nd at 2.35 Å (of which 2 Nd are now 3.03 to 3.91 Å away), and lies 1.4 Å off the site.", "At a charge of 0 the defect can capture an electron from the conduction-band bottom, which frees 3.74 eV. The energy that the atoms then give to phonons is too sensitive to the small forces that were left on the initial structure, so it isn't given, and nor is what follows from it. Any error in HSE06's gap passes into these energies.", "Cl₂, N₂ and O₂ are taken as no richer than at 1000 K and 1 bar, and all else is at 0 K. With the Fermi level near enough to the valence-band top, or less than 1.81 eV below the conduction-band bottom, its energy is below zero, so it would form until it had pushed the Fermi level back.", "Only the nearest neighbours are listed, so longer bonds may be left out. HSE06 often makes so wide a gap too narrow, by a few tenths of an eV or, in the widest, by over 2 eV, so levels may lie further from one edge or both than is given, and one just inside the true gap may be missed. The edges' error also passes into the formation energies of charged states, and of those with a shallow or localised carrier.", "With two or more holes, this defect may have a lower structure than the search found, since the atoms around it can then bond or move in more ways than were tried. So the values that this is likeliest to change aren't given, and the others are for the structures that were found."]}, "run_times": {"this_property": ["Our DFT code, r²SCAN single point (6 atoms, 96 k-points): 6 s on 4 vCPUs (AMD EPYC).", "Our DFT code, HSE06 single point with band energies (6 atoms, 75 k-points, bands at 5 k-points): 35 s on 16 vCPUs (AMD EPYC).", "Our DFT code, r²SCAN single point with band energies (6 atoms, 245 k-points, bands at 4 k-points): 8 s on 4 vCPUs (AMD EPYC).", "Our DFT code, r²SCAN DFPT Γ-point phonons, permittivity and Born charges with their ground state (6 atoms, 96 k-points, 384-point k-mesh for the field's response in a reduced basis, 864-point k-mesh for the sum of the electric susceptibility): 1.7 min on 4 vCPUs (Intel Xeon 6975P-C).", "pydefect, finite-size charge corrections, 25 runs: 2 to 3 s each on 4 vCPUs, summing to 53 s.", "Our DFT code, r²SCAN single point, 6 runs (48 atoms, 1 k-point): from 9 s to 35 s (spin-polarised) on 16 vCPUs (Intel Xeon), summing to 1.9 min.", "Its runs, timed or not, include those on the perfect crystal, and any on an element, but not those behind its hull of competing phases."]}}